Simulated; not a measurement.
{"formula": "KIn(TeO3)2", "space_group": "Pnma", "property": "the gap in a hybrid that is tuned to an exact condition in this crystal", "method": {"name": "an optimally tuned hybrid, starting from the crystal as relaxed in r²SCAN", "program": "Our DFT code; Quantum ESPRESSO 7.5 and the patched development version 8.0dev_s227 for the tuning; Wannier90 4.0.3", "run_in": "an optimally tuned hybrid with spin–orbit coupling", "in_general": "It is a PBE-based variant of Wing et al.'s hybrid (arXiv:2012.03278). Exact exchange has a share 1/ε∞ at long range. At short range it is tuned until removing an electron from a valence Wannier function costs its level's depth. Elements beyond Ni bring spin–orbit coupling. On 16 simple solids' measured cells, ours missed measured gaps by 0.13 eV on average, 0.4 at worst, allowing for omitted zero-point motion. Quantum ESPRESSO gives the energies, Wannier90 the function, pydefect the images' term and our DFT code the bands. Our own scripts find the share and the function's level and spread, and take spin–orbit coupling and off-mesh edges from a simpler hybrid.", "caveats": ["With r²SCAN's permittivity in place of a hybrid's, this version's gaps lay 0.1 eV under the published method's on average in 16 solids, and 0.3 eV under at most."]}, "notes": ["The crystal as relaxed in r²SCAN was calculated, with no atom moved, in a hybrid based on PBE whose share of exact exchange changes smoothly with the distance between electrons, from one value to another, and is half-way at 1.3 Å. That distance, set by a range parameter of 0.2 per bohr, is held fixed. Quantum ESPRESSO and Wannier90 tuned the share, and our DFT code gave the bands.", "The share at short range was tuned on a Wannier function of the topmost isolated valence bands (18 per formula unit), the one whose mean level was highest in a first trial. Its centre is at O, and its spread is 0.97 Å²."], "structure": {"cell": {"a": 13.387, "b": 5.852, "c": 8.313}, "sites": [["K", "4c", 0.129, 0.25, 0.0024], ["In", "4c", 0.4064, 0.25, 0.7891], ["Te", "4c", 0.1978, 0.25, 0.5122], ["Te", "4c", 0.4255, 0.25, 0.2137], ["O", "4c", 0.3363, 0.25, 0.5531], ["O", "4c", 0.4878, 0.25, 0.012], ["O", "8d", 0.0051, 0.5078, 0.8064], ["O", "8d", 0.2023, 0.005, 0.3676]], "relaxed_in": "r²SCAN", "starting_structure": "a measured one from the Crystallography Open Database"}, "values": {"band_gap_by_the_optimally_tuned_hybrid_in_eV": 4.91, "excess_of_the_least_direct_gap_over_the_band_gap_by_the_optimally_tuned_hybrid_in_eV": 0, "tuned_share_of_exact_exchange_at_short_range_in_%": 23.7, "spread_of_the_Wannier_function_that_it's_tuned_on_in_Å²": 0.97}, "notes_on_the_results": {"notes": ["At long range the share is 27.7%, the inverse of the electronic permittivity, which by perturbation theory in r²SCAN is 3.62, the mean of the principal values 3.50, 3.54 and 3.81.", "In exact theory, taking an electron out of the highest filled level costs just that level's depth. A solid's bands are too spread out to show whether a hybrid obeys this, so it is asked of the function. In a cell of 80 atoms, with 0.50 eV added for the hole's periodic images, taking the electron out cost 0.03 eV more than the depth at a share of 23%, and 0.33 eV less than the depth at a share of 31%. A straight line through those gives the tuned share, 23.7%. An error of a tenth in the images' term would move that by 1.1 points.", "Band gap in the tuned hybrid, with spin–orbit coupling: 4.91 eV, direct, at Γ. Without the coupling the band gap is 4.92 eV. The change that the coupling makes was found on a coarser k-mesh."]}, "run_times": {"this_calculation": ["Our DFT code, r²SCAN DFPT permittivity and Born charges with their ground state (40 atoms, 18 k-points, further k-points of its own for the field's response): 50 s on 16 vCPUs (AMD EPYC).", "pydefect, image-charge correction: 1 s on 4 vCPUs (Intel Xeon).", "Our DFT code, PBE0 single point with band energies (40 atoms, 18 k-points, bands at 6 k-points): 3.1 min on 32 vCPUs (AMD EPYC).", "Our DFT code, PBE0 single point with band energies (40 atoms, 8 k-points, bands at 4 k-points): 4.8 min on 16 vCPUs (AMD EPYC).", "Our DFT code, range-separated hybrid single point (40 atoms, 18 k-points): 98 s on 32 vCPUs (AMD EPYC).", "Our DFT code, range-separated hybrid single point (40 atoms, 8 k-points): 7.2 min on 16 vCPUs (AMD EPYC).", "Our DFT code, r²SCAN+SOC single point with band energies (40 atoms, 12 k-points, with a search for the band edges over many further k-points): 22 s on 16 vCPUs (AMD EPYC).", "Our DFT code, PBE0+SOC single point (40 atoms, 8 k-points): 64 min on 32 vCPUs (Intel Xeon)."]}}